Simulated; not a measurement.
{"property": "migration barrier, by several methods", "host": "ZnS", "host_structure": "zinc-blende", "defect": "interstitial Au", "charge": 1, "unpaired_electrons": 0, "definition": "The highest point of the lowest path that was found on which the guest can travel without end in at least one direction, counted from the defect's lowest form (a form is a relaxed local minimum), at a fixed charge and spin. As for diffusion in equilibrium, the path needn't pass through that form, though a guest that starts there has to get out of it first. The guest may take a host atom's site while that atom stays beside it (within 3.3 Å for the lowest form, unless the path has a lower one, and about 4.7 Å on the way, or 0.3 Å more in the larger cell). It leaves out the energy to form the defect, and any trapping at others. That path is r²SCAN's, for travel in all three dimensions. A rough first look in r²SCAN tried the charges +3, +1, 0 and −1, and set aside +3, for which it had no lowest form that held its carriers. This one was taken as the lowest of the rest over part of the gap. It needn't be the stable one at a given Fermi level.", "in_every_method": "The structures are r²SCAN's, in fixed supercells on the host's r²SCAN lattice, and the other methods' values are at those. A method shares the doubts of those that it builds on. There is no zero-point, thermal or spin–orbit term, and the two functionals have no added dispersion term. The values are for supercells with no spin polarisation, and a state with opposite moments on two parts of the defect can be lower. A charged cell has a uniform background, and no correction, which would nearly cancel in a barrier.", "check_against_measurements": "Only the two functionals were set against measurements of anything like this defect. The search can miss a lower form or path, which no later method would mend, and a measured barrier can include trapping or be along a harder direction.", "methods": [{"method": "r²SCAN", "program": "dft", "how": "Plane-wave PAW DFT, on the host's r²SCAN lattice, with the supercell fixed and all atoms free. Forms were relaxed from many starts and joined by climbing-image elastic bands, in r²SCAN at 420 eV, in 64 sites with 2×2×2 k-points. The search then went on from its low forms and hops in 216 sites with one mean-value k-point. In all it took 70 relaxations and 37 bands in r²SCAN. r²SCAN's barrier is from single points on the deciding structures, at 520 eV with 2×2×2 k-points. Those runs were made earlier, and aren't among the times below.", "known_error": "It missed 10 loosely measured barriers of interstitials, most in nitrides, by 0.43 eV on average (at worst 1.15 too low).", "barrier_eV": 0.73}, {"method": "HSE06", "program": "dft", "how": "r²SCAN's value, plus the change from r²SCAN to HSE06 in self-consistent single points, in 64 sites at 520 eV with 2×2×2 k-points.", "known_error": "With its own structures it did about as well as r²SCAN on those.", "barrier_eV": 0.67}, {"method": "RPA+ on r²SCAN's orbitals", "program": "dft", "how": "r²SCAN's value, plus the change from r²SCAN to exact exchange with random-phase correlation and a local short-range correction, evaluated once on r²SCAN's orbitals. That is for the whole cell of 64 sites at 500 eV, without the cores' correlation, at the one k-point (½, ½, 0).", "known_error": "It wasn't checked on this sort of defect, and was no nearer than r²SCAN to other guests' measured barriers. Another k-point moved its change by up to 0.24 eV in a test with a small gap, and by 0.03 or less in four others.", "barrier_eV": 0.63, "each_run_with_its_scf": ["15.7 minutes on 32 vCPUs, with 19 GiB", "17.0 minutes on 32 vCPUs, with 18 GiB"]}, {"method": "RPA+ on HSE06's orbitals", "program": "dft", "how": "HSE06's value, plus the change from HSE06 to exact exchange with random-phase correlation and a local short-range correction, evaluated once on HSE06's orbitals. That is for the whole cell of 64 sites at 500 eV, without the cores' correlation, at the one k-point (½, ½, 0).", "known_error": "It wasn't checked on this sort of defect, and was no nearer than r²SCAN to other guests' measured barriers. Other k-points moved its change by up to 0.05 eV in five hops in Si and Ge.", "barrier_eV": 0.64, "each_run_with_its_scf": ["22.6 minutes on 32 vCPUs, with 24 GiB", "19.1 minutes on 32 vCPUs, with 24 GiB"]}, {"method": "CCSD(T) embedded in RPA+", "program": "dft", "how": "The value in RPA+ on HSE06's orbitals, plus the change when coupled cluster with singles, doubles and perturbative triples replaces it for 60 electrons on and around 1 Au, 1 Zn and 4 S, in the same cell and at the same k-point. It keeps about 8 to 11 virtual natural orbitals for each occupied one, with an MP2 correction for more. The rest of the crystal stays in RPA+.", "known_error": "It wasn't checked on this sort of defect, and was no nearer than r²SCAN to other guests' measured barriers. A larger region or more virtual orbitals moved it by up to 0.03 eV in five simple closed-shell hops.", "barrier_eV": 0.65, "each_run_with_its_scf_and_rpa": ["51.6 minutes on 32 vCPUs, with 39 GiB", "53.0 minutes on 32 vCPUs, with 38 GiB"]}], "warnings_in_those_runs": {"correlation_precision": "With these settings, the correlated method runs partly below double precision."}, "structures": {"about": "r²SCAN's places in the smaller cell, in Å, of the atoms near the change, at the minimum and then at the saddle, where like atoms are paired by nearness. The saddle needn't lie beside the minimum, so the arrows needn't show a single hop, and an atom's periodic image may be nearer to the guest than the place that is shown. A star marks CCSD(T)'s region.", "unit_cell_ang": [[5.389, 0.0, 0.0], [0.0, 5.389, 0.0], [0.0, 0.0, 5.389]], "supercell_ang": [[0.0, -10.778, 0.0], [-10.778, 0.0, 0.0], [0.0, 0.0, -10.778]], "atoms": ["Au* 0.00 0.00 0.00 → -0.37 1.08 -0.55", "Zn* -2.42 -0.01 0.00 → -2.09 -0.64 -0.33", "S* -3.00 -1.48 1.48 → -2.95 -1.50 1.48", "S* -3.00 1.48 -1.48 → -2.90 1.31 -1.42", "S* 0.11 1.61 1.61 → 0.18 1.63 1.64", "S* 0.11 -1.61 -1.61 → -0.14 -1.45 -1.42", "Zn 1.34 2.80 -0.01 → 1.45 2.90 0.03", "Zn -1.39 2.71 -2.71 → -1.41 2.71 -2.72", "Zn 1.34 0.01 -2.80 → 1.26 0.04 -2.72", "Zn -4.25 -2.79 -0.02 → -4.25 -2.80 0.00", "Zn 1.34 -2.80 0.01 → 1.24 -2.72 0.02", "Zn 1.34 -0.01 2.81 → 1.32 -0.03 2.75", "S -0.09 4.05 -1.34 → -0.07 4.08 -1.35", "S 2.61 1.36 -1.36 → 2.64 1.38 -1.35", "S 2.61 -1.36 1.36 → 2.58 -1.35 1.33"]}, "run_times": ["r²SCAN single point, in the DFT code, 2 runs (65 atoms): 21 to 26 s each on 16 vCPUs (AMD EPYC).", "HSE06 single point, in the DFT code, 2 runs (65 atoms): 131 s each on 16 vCPUs (AMD EPYC).", "RPA+ single point on r²SCAN's orbitals, in the DFT code, 2 runs (65 atoms): 944 to 1,019 s each on 32 vCPUs (AMD EPYC).", "RPA+ single point on HSE06's orbitals, in the DFT code, 2 runs (65 atoms): 1,149 to 1,361 s each on 32 vCPUs (AMD EPYC).", "CCSD(T) within RPA+ single point on HSE06's orbitals, in the DFT code, 2 runs (65 atoms): 3,100 to 3,181 s each on 32 vCPUs (AMD EPYC)."]}